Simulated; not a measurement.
{"formula": "GaCl3", "space_group": "C2/m", "property": "relaxed structure and ground state", "method": {"name": "r²SCAN-L", "program": "VASP 6.6.1", "in_general": "The crystal is relaxed with density functional theory in VASP, a plane-wave PAW code, using r²SCAN-L, a meta-GGA functional that takes the density's Laplacian in place of the orbitals' kinetic energy, with spin. DFT starts from a learned potential's guess (PET-MAD or PET-OMat) where that lies near the starting structure, and from the starting structure too where the guess goes far. A few collinear magnetic orders are tried wherever a moment survives, and the relaxation keeps the starting symmetry unless such an order lowers it. All this is at 0 K, for perfectly ordered crystals, without zero-point energy, spin–orbit coupling, a Hubbard U or long-range dispersion forces. VASP gives the energies, forces and stresses, and our own optimiser moves the atoms and the cell, with the stress corrected for the finite cutoff. With moments it converges badly in VASP at these settings. In our tests on 16 small magnets a tenth of its runs failed, and only four crystals had a result after four or more hours on 16 CPUs. Four elements that it doesn't take here converged in it to energies that seem too low by over 0.1 eV per atom, and a compound could do the same.", "caveats": ["In our tests this functional took one or more elements, which it isn't run on, to energies that seem too low by over 0.1 eV per atom. A compound could do the same."]}, "structure": {"cell": {"a": 12.156, "b": 6.836, "c": 7.089, "beta": 126.12}, "sites": [["Ga", "4i", 0.1595, 0, 0.2295], ["Cl", "4g", 0, 0.2387, 0], ["Cl", "4i", 0.1954, 0, 0.5623], ["Cl", "4i", 0.3186, 0, 0.1902]], "relaxed_in": "r²SCAN-L", "starting_structure": "a measured one from the Crystallography Open Database", "before_relaxation": {"space_group": "C2/m", "cell": {"a": 11.948, "b": 6.855, "c": 7.05, "beta": 125.69}, "sites": [["Ga", "4i", 0.1587, 0, 0.23], ["Cl", "4g", 0, 0.2369, 0], ["Cl", "4i", 0.1924, 0, 0.5591], ["Cl", "4i", 0.3213, 0, 0.1953]]}}, "values": {"volume_Å3_per_atom": 29.74, "density_g_per_cm3": 2.46, "formation_energy_eV_per_atom": -1.252, "band_gap_eV": 4.4, "least_direct_gap_eV": 4.41, "magnetic_order": "none"}, "measured": ["Measured at an unlisted temperature: a = 11.948 Å, b = 6.855 Å, c = 7.050 Å and β = 125.69° (Zeitschrift für Kristallographie 219, 88, 2004; COD 8103997). The relaxed volume is 1.5% larger. In the measured cell, the relaxed fractional coordinates put every atom within 0.04 Å of its measured place."], "notes_on_the_results": {"notes": ["Relaxed GaCl₃: space group C2/m, 8 atoms in the primitive cell, 29.74 Å³ per atom, 2.46 g/cm³", "Neighbours: Ga has 4 Cl (1 at 2.11, 1 at 2.13 and 2 at 2.31 Å) [GaCl₄ tetrahedron, angles 90 to 123°]. Cl1 has 2 Ga at 2.31 Å (90° apart). Cl2 has 1 Ga at 2.13 Å. Cl3 has 1 Ga at 2.11 Å. The shortest Ga–Ga distance is 3.28 Å.", "The strongest bonds, judged by their lengths, form separate Ga₂Cl₆ groups, and the shortest contact between those is Cl–Cl at 3.57 Å.", "Formation energy: −1.252 eV per atom, from α-Ga (space group Cmce) and Cl₂ molecules.", "Magnetism: no moments survive from a start with parallel spins.", "Band gap (r²SCAN-L): 4.40 eV, indirect, from a point near k = (0.11, 0, 0.17) to Γ. At their nearest, the two edges' k-points lie 0.23 Å⁻¹ apart. The least direct gap is 4.41 eV, at Γ. Here k is in the reciprocal axes of the conventional cell."]}, "run_times": {"this_calculation": ["VASP, r²SCAN-L single point (8 atoms, 3×3×3 k-mesh, spin-polarised, light settings): 3.0 min on 4 vCPUs (AMD EPYC).", "The learned potential PET-OMat, finite-difference Hessian to precondition DFT's relaxation, 2 runs (8 atoms): 9 to 12 s each on 4 vCPUs (AMD EPYC).", "VASP, r²SCAN-L relaxation, 2 runs (8 atoms): 4.7 min (108 k-points, 3 steps) and 5.8 min (3×3×3 k-mesh, 7 steps) on 16 vCPUs (AMD EPYC).", "VASP, r²SCAN-L single point with band energies (8 atoms, 48 k-points, bands at 85 k-points): 4.1 min on 16 vCPUs (AMD EPYC).", "Together these used 4.1 vCPU-hours."]}}